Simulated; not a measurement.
{"formula": "ScAlCO", "space_group": "P6_3mc", "property": "surface energy and band edges", "of": {"face": "(1 0 -1 2)", "terminations": ["C, with Sc at 0.96 Å beneath it as cut", "2 O, with Sc at 0.29 Å beneath it as cut"]}, "method": {"name": "r²SCAN on a slab", "program": "dft"}, "notes": ["The cut breaks 8.0 Sc–C (2.34 Å), 8.0 Sc–O (2.17 Å) and 5.3 Al–C (2.04 Å) bonds per nm², besides 8.0 Sc–Al (2.89 Å) contacts, for the two new faces together.", "The slab's two sides differ, so its energy and stress are their means, and any pair of numbers is in the order of the terminations.", "The slab is bare and stoichiometric. A learned potential (PET-OMat) chose its cut.", "The remaining notes are on the crystal's structure and ground state.", "The gap in r²SCAN is typically 20 to 30% too narrow, by our tests."], "caution": "Some of these results are doubtful; see the notes after them.", "structure": {"cell": {"a": 3.245, "c": 10.177}, "sites": [["Sc", "2b", "1/3", "2/3", 0], ["Al", "2a", 0, 0, 0.2167], ["C", "2b", "1/3", "2/3", 0.6381], ["O", "2a", 0, 0, 0.3932]], "relaxed_in": "r²SCAN", "starting_structure": "a calculated one from the Materials Project", "slab": {"atoms": 64, "thickness_A": 19.7, "surface_cell": {"a": 3.24, "b": 11.63, "gamma": 90.0}}}, "values": {"mean_surface_energy_J_per_m2": null, "ionisation_energy_eV": null, "electron_affinity_eV": null}, "ground_state": {"method": "r²SCAN", "program": "dft", "energy_above_hull_meV_per_atom": 0, "magnetic_order": "none"}, "notes_on_the_results": {"notes": ["As cut, the slab has an electric field inside, from a polar cut or from charge that passes between its sides, and it wasn't relaxed. Another termination of this face needn't have one. Such a field tilts a slab's levels, and makes its energy depend on its thickness. So its figures are unreliable, and none is given as a value."], "on_the_method": {"known_error": "None applies, since it gives no value."}}, "run_times": {"this_property": ["The learned potential PET-OMat, first guess at the structure, which DFT may not use (8 atoms): 11 s on 4 vCPUs (Intel Xeon).", "The learned potential PET-OMat, screening and relaxations of candidate slabs, 5 runs (at most 128 atoms): from 39 s (1 face) to 6.1 min (12 faces) on 16 vCPUs, summing to 10 min.", "r²SCAN relaxation in a fixed cell, 4 runs (cell with vacuum): from 20 s (56 atoms, 6 k-points, 5 steps) to 42 s (88 atoms, 6 k-points, 5 steps) on 16 vCPUs, summing to 2.1 min.", "r²SCAN single point, 14 runs: from 6 s (8 atoms, 126 k-points) to 1.7 min (8 atoms, 2,295 k-points) on 4 vCPUs, summing to 8.1 min.", "r²SCAN single point, 10 runs (cell with vacuum): from 21 s (24 atoms, 289 k-points) to 2.1 min (64 atoms, 85 k-points) on 16 vCPUs (AMD EPYC), summing to 11 min.", "r²SCAN single point with band energies, 2 runs (cell with vacuum): 39 s (48 atoms, 14 k-points, bands at 23 k-points) and 88 s (88 atoms, 8 k-points, bands at 18 k-points) on 16 vCPUs (AMD EPYC).", "r²SCAN single point with band energies, 2 runs (8 atoms, bands at 1 k-point): 6 s (147 k-points) and 6 s (98 k-points) on 4 vCPUs (AMD EPYC).", "HSE06 single point with band energies (8 atoms, 147 k-points, bands at 2 k-points): 14 s on 16 vCPUs (AMD EPYC).", "HSE06 single point, 2 runs (cell with vacuum): 3.9 min (32 atoms, 8 k-points) and 8.8 min (56 atoms, 6 k-points) on 16 vCPUs (AMD EPYC).", "Together these used 11 vCPU-hours.", "These runs were for 7 cuts of its faces together."]}}